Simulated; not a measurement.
{"material": "amorphous SiO₂/largely crystalline HfO₂ with an oxide layer of 50% La and 50% Pm", "family": "dipole layers between amorphous silica and largely crystalline hafnia", "design": {"dopant": "La", "codopant": "Pm", "share": 50}, "added_cations_1e14_per_cm2": {"La": 3.63, "Pm": 3.63}, "method": "Learned potentials made this structure. NEP89 quenched the two films, and PET-MAD relaxed them, and then, with every mass set to 25 u, melted the middle of the stack at 5000 K, held it at 3200 K for 4.5 ps, cooled it to 1400 K in 9 ps and then to 100 K, and relaxed it. r²SCAN in our DFT code at 500 eV (PAW, Γ point, dipole correction) then relaxed it for up to 12 steps, towards 0.12 eV/Å. Atoms tagged 0 stayed where the potentials put them, and those tagged 2 moved as one body. The undoped stacks' and crystalline oxides' values were calculated beforehand in our DFT code, with the same PAW files. A threshold shift is the vacuum step of a blank, which is the same stack with a layer of HfO₂, less this stack's. The learned potential is poor for open 4f shells, so it melted La in place of Pm, and only the DFT relaxation tells the two apart. There Pm is trivalent, with its 4f electrons held in the core, so their levels are left out of the gap.", "check_against_measurements": "This method missed its check: for six elements, differences between mean shifts were 0.32 V off, where 0.25 was allowed and predicting no change gives 0.44. That supports a large change's direction, and not its size. The other quantities are unchecked. No measured shift was compared for Pm.", "limits": "There is no silicon channel, gate metal or fixed charge, and the layer was put at the interface by hand. The potentials have no explicit long-range electrostatics. PET-MAD's energies favour large dipoles more than r²SCAN's do, so it probably exaggerates differences between layers. The slab's free faces can set its gap. The melt's height is fixed by an assumed volume for each oxide, which the added thickness mostly repeats.", "note": "This is one small glass. Its step scatters from glass to glass by 0.6 to 1.2 V, depending on the layer, so only the mean of many is a prediction. A state's shares are as our DFT code divides it among the atoms, and another division would give other shares.", "caution": "Some of these results are doubtful; see the notes after them.", "zero_of_the_shifts": "The blank only adds HfO₂ to HfO₂, which should shift nothing, yet its vacuum step lies 0.26 ± 0.05 V from that of the stack with no layer, for an unknown cause. So the zero of these shifts is unsure by about that much, and those from the blank were mostly more negative than the measured ones.", "threshold_shift_of_all_cells_V": {"mean": -0.675, "standard_error": 0.064, "cells": 128, "mean_from_the_stack_with_no_layer": -0.411}, "r2SCAN": {"vacuum_step_hafnia_less_silica_eV": -0.301, "slab_gap_eV": 3.782, "highest_filled_state_shares": {"O": 0.86, "Si": 0.0, "Hf": 0.04, "La": 0.09, "Pm": 0.01}, "lowest_empty_state_shares": {"O": 0.6, "Si": 0.12, "Hf": 0.03, "La": 0.16, "Pm": 0.08}, "threshold_shift_V": -1.523, "largest_force_left_eV_per_angstrom": 0.112, "dopants": {"La": {"effective_coordination_number": 4.41, "oxygen_bond_angstrom": 2.366, "share_of_its_oxygens_on_Si": 0.57, "share_of_its_oxygens_on_Hf": 0.29}, "Pm": {"effective_coordination_number": 5.6, "oxygen_bond_angstrom": 2.39, "share_of_its_oxygens_on_Si": 0.16, "share_of_its_oxygens_on_Hf": 0.84}}, "Si_O_Si_bridges": 43, "oxygens_on_one_Si": 10, "O_O_bonds": 0}, "structure_from_the_learned_potentials": {"cell_angstrom": [10.5, 10.5, 29.0], "elements": "O Si O O O O O O Si Si O O O Si O O O Si O O Si O O O Si Si O Si Si Si Si O O O O O O Si Si O Si O Si O O O O O Si Si O O O Si O O O Si O O Si O Si O O Si Si O O O O O Hf O O O Hf O O O O O O O O O Hf O Hf O O O O O O O Hf O O O O O Hf O Hf O O O Hf O Hf Hf Hf O O O Hf O Hf Hf O O O Hf Hf O Hf O Hf O O Hf O O O Hf O Hf Hf Hf O Hf O O O La O La O Pm Pm O Pm O La La O O O O O O Pm O", "tags": "11000011000111110101000110110001100010001001010111000100100101010110100021211122221122221212212211122111121222221212111121122122212211111212211111111111111111111111", "positions_angstrom": [[3.121, 1.574, 11.48], [0.781, 1.138, 9.183], [7.84, 9.416, 5.544], [8.157, 5.403, 7.333], [1.144, 0.239, 5.79], [3.814, 4.537, 5.531], [6.316, 9.122, 10.403], [6.656, 1.065, 9.67], [5.002, 1.686, 6.066], [2.759, 5.348, 6.494], [5.724, 2.92, 5.32], [4.084, 2.753, 14.25], [4.272, 0.005, 9.428], [5.268, 1.671, 14.375], [9.307, 6.586, 11.76], [6.419, 6.959, 11.898], [7.448, 3.324, 8.842], [8.845, 5.096, 11.31], [1.737, 1.59, 7.913], [5.711, 8.979, 13.112], [8.158, 5.497, 5.706], [0.932, 2.723, 5.592], [3.029, 6.828, 5.912], [9.265, 4.965, 9.725], [9.66, 8.165, 11.689], [9.995, 9.21, 8.596], [9.873, 8.626, 10.125], [4.14, 9.417, 13.21], [6.322, 9.556, 6.11], [4.019, 7.942, 6.528], [8.679, 4.283, 8.383], [5.352, 5.857, 9.83], [9.498, 3.979, 12.23], [1.177, 5.092, 6.392], [6.14, 9.698, 7.728], [0.122, 8.522, 5.548], [4.242, 0.237, 14.19], [4.744, 5.787, 8.39], [5.435, 4.437, 5.775], [9.903, 0.354, 8.646], [5.84, 5.552, 11.35], [5.652, 0.36, 5.45], [0.051, 3.935, 6.17], [4.526, 5.046, 12.103], [9.838, 3.474, 7.565], [4.913, 3.181, 9.844], [8.956, 8.503, 7.584], [1.702, 0.025, 9.981], [1.39, 8.13, 14.023], [6.047, 2.476, 8.997], [4.578, 7.365, 7.964], [5.369, 8.294, 5.696], [9.338, 4.465, 5.216], [6.681, 8.526, 11.862], [8.583, 6.984, 5.305], [2.973, 9.179, 6.437], [0.385, 2.273, 10.231], [1.333, 9.26, 6.394], [5.412, 1.902, 7.611], [3.56, 9.608, 11.722], [9.041, 8.372, 5.962], [8.006, 5.879, 16.497], [1.845, 1.586, 6.293], [0.418, 8.524, 12.675], [5.596, 4.886, 7.337], [3.18, 0.218, 10.611], [5.855, 10.186, 9.26], [3.397, 1.702, 5.883], [1.076, 6.6, 14.386], [3.217, 5.222, 8.076], [0.969, 8.95, 7.951], [6.674, 5.241, 5.076], [6.424, 7.718, 23.498], [7.591, 9.351, 16.276], [10.38, 5.979, 23.871], [3.069, 8.288, 13.73], [8.101, 9.44, 18.255], [1.684, 4.736, 16.707], [2.322, 9.475, 23.918], [5.127, 9.467, 23.867], [2.64, 4.22, 22.094], [10.421, 4.231, 21.908], [4.134, 9.346, 20.354], [1.122, 2.473, 19.362], [2.322, 5.969, 23.912], [7.896, 0.721, 22.107], [6.422, 0.718, 23.494], [7.568, 9.472, 23.924], [2.904, 6.258, 17.772], [10.427, 0.722, 21.911], [9.433, 7.694, 18.342], [10.372, 2.482, 23.862], [2.646, 0.72, 22.103], [4.069, 6.034, 20.25], [5.177, 7.712, 21.909], [7.899, 7.725, 22.113], [1.834, 9.91, 17.04], [9.872, 1.206, 13.437], [1.191, 9.236, 15.187], [5.17, 4.217, 21.901], [2.316, 2.474, 23.913], [6.372, 9.917, 19.2], [4.833, 0.614, 19.721], [1.684, 7.963, 17.906], [7.996, 2.599, 18.778], [10.429, 7.736, 21.918], [4.439, 7.587, 18.08], [7.893, 4.226, 22.101], [3.76, 5.969, 22.384], [7.563, 2.471, 23.913], [9.011, 5.975, 22.397], [1.172, 4.224, 23.491], [6.851, 4.082, 16.022], [5.176, 0.714, 21.906], [1.373, 5.819, 19.392], [5.125, 5.963, 23.863], [5.374, 7.697, 19.795], [3.407, 0.393, 18.156], [0.448, 7.698, 19.658], [8.125, 6.015, 18.628], [5.121, 2.47, 23.86], [6.59, 5.841, 19.966], [3.636, 6.63, 15.964], [1.178, 7.725, 23.501], [1.173, 0.724, 23.496], [9.402, 5.957, 20.279], [3.762, 9.47, 22.39], [7.568, 5.968, 23.922], [9.006, 2.475, 22.388], [9.254, 2.449, 20.293], [10.378, 9.483, 23.882], [3.757, 2.471, 22.383], [6.301, 2.296, 19.695], [0.186, 10.46, 17.878], [1.324, 9.452, 20.148], [0.214, 4.228, 19.845], [4.096, 4.525, 18.088], [6.418, 4.219, 23.489], [0.255, 0.525, 19.846], [9.015, 9.475, 22.402], [2.647, 7.723, 22.106], [5.219, 4.257, 19.741], [5.796, 5.333, 14.989], [6.94, 7.674, 18.337], [6.603, 1.428, 13.472], [2.819, 3.703, 10.83], [9.165, 9.725, 20.123], [8.842, 1.918, 11.679], [8.27, 1.015, 17.728], [8.3, 0.878, 15.246], [2.735, 2.655, 17.66], [6.005, 2.095, 15.825], [10.195, 5.142, 15.71], [6.794, 4.171, 18.059], [1.824, 1.618, 13.727], [3.441, 5.125, 14.254], [8.602, 3.335, 15.505], [7.231, 4.7, 11.373], [1.88, 1.255, 16.016], [9.407, 4.248, 18.3], [3.902, 2.521, 20.18], [1.96, 3.754, 12.93], [5.908, 7.48, 16.171], [8.251, 8.915, 12.184]]}, "structure_after_r2SCAN": {"cell_angstrom": [10.5, 10.5, 29.0], "elements": "O Si O O O O O O Si Si O O O Si O O O Si O O Si O O O Si Si O Si Si Si Si O O O O O O Si Si O Si O Si O O O O O Si Si O O O Si O O O Si O O Si O Si O O Si Si O O O O O Hf O O O Hf O O O O O O O O O Hf O Hf O O O O O O O Hf O O O O O Hf O Hf O O O Hf O Hf Hf Hf O O O Hf O Hf Hf O O O Hf Hf O Hf O Hf O O Hf O O O Hf O Hf Hf Hf O Hf O O O La O La O Pm Pm O Pm O La La O O O O O O Pm O", "tags": "11000011000111110101000110110001100010001001010111000100100101010110100021211122221122221212212211122111121222221212111121122122212211111212211111111111111111111111", "positions_angstrom": [[3.158, 1.58, 11.337], [0.779, 1.132, 9.168], [7.84, 9.416, 5.544], [8.157, 5.403, 7.333], [1.144, 0.239, 5.79], [3.814, 4.537, 5.531], [6.288, 9.123, 10.371], [6.605, 1.09, 9.672], [5.002, 1.686, 6.066], [2.759, 5.348, 6.494], [5.724, 2.92, 5.32], [3.99, 2.585, 14.156], [4.243, 0.004, 9.295], [5.184, 1.512, 14.134], [9.248, 6.586, 11.709], [6.457, 6.901, 11.821], [7.448, 3.324, 8.842], [8.799, 5.09, 11.331], [1.737, 1.59, 7.913], [5.699, 8.847, 13.07], [8.158, 5.497, 5.706], [0.932, 2.723, 5.592], [3.029, 6.828, 5.912], [9.259, 4.918, 9.748], [9.616, 8.151, 11.628], [9.995, 9.21, 8.596], [9.82, 8.605, 10.078], [4.116, 9.268, 13.058], [6.322, 9.556, 6.11], [4.019, 7.942, 6.528], [8.679, 4.283, 8.383], [5.5, 5.89, 9.745], [9.455, 4.022, 12.304], [1.177, 5.092, 6.392], [6.14, 9.698, 7.728], [0.122, 8.522, 5.548], [4.172, 0.069, 14.057], [4.744, 5.787, 8.39], [5.435, 4.437, 5.775], [9.903, 0.354, 8.646], [5.825, 5.507, 11.282], [5.652, 0.36, 5.45], [0.051, 3.935, 6.17], [4.432, 5.044, 11.896], [9.838, 3.474, 7.565], [4.888, 3.269, 9.764], [8.956, 8.503, 7.584], [1.677, 0.007, 9.962], [1.451, 7.988, 13.746], [6.021, 2.509, 8.984], [4.578, 7.365, 7.964], [5.369, 8.294, 5.696], [9.338, 4.465, 5.216], [6.675, 8.472, 11.799], [8.583, 6.984, 5.305], [2.973, 9.179, 6.437], [0.395, 2.313, 10.161], [1.333, 9.26, 6.394], [5.412, 1.902, 7.611], [3.63, 9.598, 11.57], [9.041, 8.372, 5.962], [8.219, 5.678, 15.742], [1.845, 1.586, 6.293], [0.448, 8.469, 12.482], [5.596, 4.886, 7.337], [3.192, 0.214, 10.507], [5.833, 10.198, 9.24], [3.397, 1.702, 5.883], [1.068, 6.488, 14.123], [3.217, 5.222, 8.076], [0.969, 8.95, 7.951], [6.674, 5.241, 5.076], [6.686, 7.588, 22.725], [7.773, 9.138, 15.567], [10.642, 5.849, 23.099], [3.081, 8.049, 13.345], [8.48, 9.237, 17.496], [1.94, 4.555, 16.222], [2.584, 9.345, 23.146], [5.389, 9.337, 23.095], [2.903, 4.09, 21.322], [10.683, 4.101, 21.135], [4.436, 9.256, 19.599], [1.405, 2.352, 18.637], [2.585, 5.84, 23.14], [8.158, 0.591, 21.334], [6.684, 0.588, 22.722], [7.83, 9.342, 23.152], [3.25, 6.169, 17.373], [10.689, 0.592, 21.138], [9.751, 7.488, 17.564], [10.635, 2.353, 23.089], [2.908, 0.59, 21.331], [4.293, 5.889, 19.411], [5.439, 7.582, 21.137], [8.161, 7.595, 21.341], [2.055, 9.806, 16.618], [9.758, 1.024, 13.027], [1.405, 9.216, 14.785], [5.432, 4.087, 21.129], [2.578, 2.344, 23.141], [6.732, 9.69, 18.568], [5.192, 0.493, 18.96], [2.015, 7.864, 17.357], [8.302, 2.466, 17.937], [10.691, 7.606, 21.146], [4.788, 7.545, 17.429], [8.155, 4.096, 21.329], [4.023, 5.839, 21.612], [7.826, 2.342, 23.14], [9.273, 5.845, 21.625], [1.435, 4.094, 22.719], [6.964, 3.974, 15.425], [5.438, 0.584, 21.134], [1.625, 5.783, 18.82], [5.388, 5.833, 23.091], [5.789, 7.7, 19.066], [3.764, 0.314, 17.433], [0.675, 7.712, 18.964], [8.394, 5.872, 17.904], [5.384, 2.34, 23.088], [6.859, 5.778, 19.272], [3.83, 6.639, 15.494], [1.441, 7.595, 22.729], [1.435, 0.594, 22.723], [9.626, 5.774, 19.538], [4.024, 9.341, 21.617], [7.831, 5.838, 23.15], [9.268, 2.345, 21.615], [9.504, 2.299, 19.49], [10.64, 9.353, 23.11], [4.019, 2.341, 21.611], [6.645, 2.148, 18.915], [0.218, 10.141, 17.256], [1.669, 9.501, 19.324], [0.514, 4.156, 19.074], [4.49, 4.391, 17.266], [6.681, 4.089, 22.717], [0.463, 0.49, 19.113], [9.277, 9.345, 21.629], [2.909, 7.593, 21.334], [5.536, 4.155, 18.984], [5.906, 5.221, 14.403], [7.28, 7.524, 17.567], [6.425, 1.294, 13.091], [2.709, 3.706, 10.748], [9.504, 9.422, 19.444], [8.735, 1.992, 11.426], [8.47, 0.796, 17.016], [8.157, 0.69, 14.695], [3.081, 2.55, 17.059], [6.07, 1.932, 15.488], [10.367, 4.762, 15.133], [7.096, 4.106, 17.437], [1.699, 1.427, 13.489], [3.432, 4.991, 14.109], [8.665, 3.021, 15.093], [7.201, 4.62, 11.356], [1.832, 1.208, 15.697], [9.733, 4.142, 17.498], [4.215, 2.418, 19.38], [1.804, 3.636, 12.815], [6.151, 7.312, 15.523], [8.223, 8.896, 12.143]]}, "notes_on_the_results": {"known_limit": "Where our DFT code holds a lanthanide's 4f shell in the core, it uses pslibrary's PAW files with an added f projector. That projector was set by agreement with VASP, so a repeat in VASP isn't wholly independent. "}, "run_times": ["melt and quench of 2 cells with the learned potential PET-MAD, 64 runs (164 atoms): 2,078 to 4,706 s each on 4 vCPUs (AMD EPYC, Intel Xeon).", "r²SCAN relaxation in our DFT code, 128 runs (164 atoms): 149 to 1,070 s each on 16 vCPUs (AMD EPYC, Intel Xeon).", "HSE06 single point in our DFT code, 4 runs (164 atoms): 526 to 915 s each on 16 vCPUs (AMD EPYC, Intel Xeon)."]}